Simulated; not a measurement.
{"formula": "Hg4TeSe2S", "space_group": "I-42m", "property": "core-level shift in X-ray photoemission", "of": {"line": "S 2p", "reference": "2H-TaS₂, in space group 194"}, "method": {"name": "r²SCAN without spin–orbit coupling, with a core electron taken out of one atom in a supercell of 64 atoms, and the valence electrons relaxed (ΔSCF). Our own script subtracts the reference crystal's result", "program": "VASP 6.6.1", "known_error": "In our tests on 43 lines of metals it missed the measured shifts by 0.3 eV on average, and Pd's and Pt's in intermetallics were about 0.6 too high."}, "notes": ["A positive shift is a higher binding energy than the reference's. The initial-state part is from the level's depth in the ground state, and the screening part is positive where the hole is screened less well than in the reference. Satellites, vibrations and surfaces are left out.", "The level's depth is from the crystal's own cell, and the screening part from two runs of the supercell with the same settings, with the hole and without. There the hole's atom is a species of its own, and the others may have softer PAW files.", "The reference was calculated at its measured structure."], "caution": "Some of these results are doubtful; see the notes after them.", "structure": {"cell": {"a": 6.181, "c": 12.323}, "sites": [["Hg", "8i", 0.2331, 0.2331, 0.374], ["Te", "2a", 0, 0, 0], ["Se", "4d", 0, 0.5, 0.25], ["S", "2b", 0, 0, 0.5]], "relaxed_in": "r²SCAN+rVV10", "starting_structure": "a calculated one from the Alexandria database"}, "values": {"binding_energy_from_the_fermi_level_eV": 161.06, "binding_energy_shift_eV": 0.25, "initial_state_part_eV": 0.53, "screening_part_eV": -0.27, "counted_from": "the Fermi level", "reference_counted_from": "the Fermi level"}, "ground_state": {"method": "r²SCAN+rVV10", "program": "our DFT code", "energy_above_hull_meV_per_atom": 30, "magnetic_order": "none"}, "notes_on_the_results": {"notes": ["The crystal has too few states at the Fermi level to take the hole's electron, so the supercell is left charged, with no correction for that. The energies may be too low by 0.1 to 0.3 eV.", "The remaining notes are on the crystal's structure and ground state.", "The ground state's bands, in r²SCAN+rVV10, touch or overlap only slightly, and that functional can close a real gap."]}, "run_times": {"this_property": ["VASP, r²SCAN ground state with its core levels, 2 runs: 26 s (6 atoms, 900 k-points) and 78 s (8 atoms, 392 k-points) on 16 vCPUs (Intel Xeon).", "VASP, r²SCAN ΔSCF core-level binding energy from a ground state and a core-hole run, 3 runs: from 12 min to 17 min (both of those: 64 atoms, 16 k-points) on 16 vCPUs, summing to 42 min.", "Together these used 12 vCPU-hours.", "Its runs, timed or not, include those on its reference."]}}